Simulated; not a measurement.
{"formula": "LaYSe2", "space_group": "R-3m", "property": "band gap", "method": {"name": "HSE06, without phonons or spin–orbit coupling", "program": "dft", "known_error": "In our tests HSE06 closed several narrow gaps, of up to 0.3 eV, and an optical one of 0.75 eV. A zero can also be false where the real crystal has a lower symmetry."}, "notes": ["The calculation keeps the crystal's symmetry, so it could miss a gap that needs orbitals or charges to order, or atoms to pair."], "values": {"band_gap_eV": 0.0}, "structure": {"cell": {"a": 4.137, "c": 20.859}, "sites": [["La", "3a", 0, 0, 0], ["Y", "3b", 0, 0, 0.5], ["Se", "6c", 0, 0, 0.2434]], "relaxed_in": "r²SCAN+rVV10", "starting_structure": "a calculated one from the Alexandria database"}, "ground_state": {"method": "r²SCAN+rVV10", "program": "dft", "energy_above_hull_meV_per_atom": 0, "band_gap_eV": 0.0, "magnetic_order": "none"}, "run_times": {"this_property": ["HSE06 single point with band energies (4 atoms, 196 k-points, bands at 9 k-points): 24 s on 16 vCPUs (AMD EPYC)."]}}